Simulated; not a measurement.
{"film": "amorphous In–Ga–Zn oxide (In:Ga:Zn = 1:1:4)", "defect": "one added H", "method": "Plane-wave PAW DFT in VASP 6.6.1, with the potentials In_d, Ga_d_GW, Zn, O and H, at 450 eV, in a periodic amorphous cell of about 72 metal atoms, made self-consistent at the one k-point (¼, ¼, ¼). Each run begins with a rough one in PBEsol, which in a charged cell gives a BRMIX warning, as it starts from neutral atoms. Every run is a single point at a structure that r²SCAN relaxed in our DFT code, in a cell that a learned potential had quenched. A defect's structure is a minimum from a search about one site. It needn't be the lowest there, nor its charge the stable one. The cell has one defect for about 100 O, and a uniform background cancels any charge. Its O are matched to the perfect film's by the least movement, which also names any vacant site, and a distance from the defect is from the nearest of that site and its H. r²SCAN and LAK are meta-GGAs, and HSE06 is a screened hybrid. A shift is a core electron's binding energy, as XPS sees it, less its element's mean in the perfect cell. An initial-state shift has no hole, and is that of the depth of r²SCAN's 1s level, for the metals too. A shift with the hole comes from the cost in total energy of taking an electron from one atom's O 1s, In 3d, Ga 2p or Zn 2p shell and out of the cell, while the valence electrons relax, without spin, and the atoms and the other core electrons are held. That cost less the 1s level's depth is set against its mean over eight O, or two atoms of that metal, drawn at random from the perfect cell, and the difference is added to the initial-state shift. A defect's cell is aligned with the perfect one on the levels of the half of the atoms that lie furthest from the defect. The atoms described are any hydroxyl's O, the nearest metal to any H on metal and, where electrons are trapped, the nearby metal or pair of metals whose spheres gain most s electrons in r²SCAN. Beside an H, those must also match the metals that hold the electrons in our DFT code. If that leaves no O or no metal, the most changed one is added, which is that within 4 Å whose 1s level the defect moves most, up or down. In, Ga and Zn count as bonded to O within 2.65, 2.35 and 2.5 Å, and to H within 2.45, 2.2 and 2.25, and H to O within 1.3.", "film's_making": "The film is modelled by 6 cubic, periodic and stoichiometric cells of 156 atoms, with no surface and no hydrogen of their own. A learned potential cooled each from a melt, at 10 K/ps from 1,900 to 700 K, at no pressure. 2 more of this film's cells were dropped for beginning to crystallise. r²SCAN relaxed the cells to zero pressure, though a cube keeps a shear stress of about 1 GPa, and aged them: it put a vacancy (neutral, and +2) or a proton at each O, or a hydride beside each metal atom, relaxed, undid that and relaxed again, and kept any form that was over 0.04 eV lower with no O–O or metal–metal bond. A wider search can still find lower ones. A sputtered or ALD film isn't made so, and its structure may differ.", "known_errors": "An initial-state shift can have the wrong sign beside a defect: in our first 450 or so defects, r²SCAN's hole added 0.4 to 1.0 eV at a hydroxyl, and took 0.3 to 1.0 eV from a metal with trapped electrons, 0.2 ± 0.1 from a hydride's metal and 0.1 ± 0.2 from an O beside a vacancy. Beside a charged defect that was alone, with no free carriers, the shifts would be roughly 0.2 eV higher for each positive charge and lower for each negative one, which can be 100% of them, and that isn't added. The few drawn atoms leave the zero of the shifts with a hole unsure by about 0.04 eV, or 8% of a shift of 0.5 eV. In five defects' cells, a cutoff of 600 eV or four k-points moved r²SCAN's shifts by at most 0.01 eV, or 2% of their mean size. Between gases, such shifts were within about 5% of those of PySCF with all electrons, though each metal had only two or three gases. No larger cell was tried, and no second code has repeated a film.", "lab_check": "Against hydroxyls' measured O 1s shifts in eight crystalline hydroxides and oxyhydroxides, r²SCAN's were 14% (0.16 eV) off on average, mostly too small, which passes our bar of 25%. LAK's and HSE06's were 12% off. In amorphous InGaZnO₄, ZnGa₂O₄ and ZnAl₂O₄, seven separations of O 1s from a metal's line, less the same in that metal's own oxide, were 92% (0.23 eV) off in r²SCAN, which misses that bar, though the sources themselves scatter by 0.1 to 0.3 eV. The shifts of metal–metal bonds in GaSe and InSe had the right sign and were 33% too small, but are too few for a test. No shift at a vacancy or a hydride was checked.", "series": "XPS shifts: added H atoms in amorphous In–Ga–Zn oxide (In:Ga:Zn = 1:1:4)", "cell": {"name": "cell 3, site 83", "atoms_with_no_defect": "In12 Ga12 Zn48 O84", "side_Å": 12.46, "film's_density_g/cm³": 5.7}, "charge": "−1", "hydrogen_is": "a hydroxyl", "atoms_within_4_Å_of_the_defect_or_described_below,_by_their_numbers_in_this_cell,_xyz_in_Å": "H 156: 0.00 0.00 0.00; O 101: 0.21 -0.29 -0.91; O 83: 0.29 0.22 1.68; O 155: -2.42 -0.01 -0.03; Zn 34: 0.68 -1.68 1.61; Zn 28: -1.21 -1.07 -2.03; Zn 37: 0.78 1.06 -2.25; Ga 15: 1.46 1.65 1.48; In 9: 2.07 -1.49 -0.85; In 2: -1.88 0.76 1.83; O 115: 1.26 2.55 -0.17; O 138: -1.12 1.97 -1.79; Ga 16: -0.55 2.98 -0.34; O 91: -1.03 2.62 1.38; O 150: 2.85 0.27 -1.58; O 126: -0.93 -2.92 1.69; Zn 46: -2.95 1.09 -1.58; O 144: 0.10 -0.31 -3.52; O 102: -1.21 -2.93 -1.65; O 88: 3.21 1.09 1.51; Ga 23: -1.68 -3.53 0.02", "about_this_form": ["This form is a minimum in r²SCAN, but not in HSE06. Relaxing it in HSE06 in our DFT code led to another structure, with a move of 0.8 Å and a formation energy about 0.1 eV lower. All values here, HSE06's included, are at r²SCAN's structure.", "In r²SCAN this form's highest filled level lies over the conduction edge or within 0.3 eV of it, so in a larger cell the band may take its electrons.", "Its H is bonded as at charge +1, and metals nearby trap the two further electrons. Except in Ga-rich films with no In, such forms nearly always lie over their site's form at +1 in HSE06, even with the Fermi level at the conduction edge."], "atoms": [{"line": "O 1s of atom 101", "is": "a hydroxyl's O", "neighbours_(and_how_many_O_each_metal_has)": "Zn at 1.96 Å (4 O), Zn at 1.99 Å (5 O), In at 2.21 Å (4 O); H at 0.979 Å", "from_the_defect_Å": 0.98, "in_the_perfect_film": "Zn at 1.96 Å (4 O), In at 2.06 Å (5 O), Zn at 2.07 Å (5 O), Zn at 2.24 Å (5 O)", "moved_from_there_Å": 1.81, "initial-state_shift_in_r²SCAN_eV": 0.18, "of_which_the_change_from_the_perfect_film_eV": 0.39, "shift_with_the_hole_eV": {"r²SCAN": 0.45, "LAK": 0.5, "HSE06": 0.31}}, {"line": "In 3d of atom 9", "is": "a metal with a share of the trapped electrons", "neighbours": "O at 2.06, 2.21, 2.29 and 2.31 Å; nearest metal Zn at 2.61 Å", "from_the_defect_Å": 2.68, "in_the_perfect_film": "O at 2.00, 2.06, 2.17, 2.17 and 2.29 Å; nearest metal Zn at 2.67 Å", "moved_from_there_Å": 0.64, "s_electrons_gained_in_r²SCAN": 0.16, "initial-state_shift_in_r²SCAN_eV": 0.08, "of_which_the_change_from_the_perfect_film_eV": 0.01, "shift_with_the_hole_eV": {"r²SCAN": -0.77, "LAK": -0.84, "HSE06": -0.96}}], "other_atoms_within_4_Å": {"columns": "the atom (and its neighbours), its distance from the defect in Å, its initial-state shift in r²SCAN, and the change in that from the perfect film, in eV", "rows": ["O 83 (InGaZn) 1.72 0.08 0.43", "O 155 (InZn2, was InZn3) 2.42 -0.33 -0.49", "Zn 34 (3 O, was 4 O) 2.42 0.69 1.06", "Zn 28 (4 O, was 5 O) 2.59 -0.21 -0.15", "Zn 37 (5 O, was 4 O) 2.60 -0.06 -0.45", "Ga 15 (4 O) 2.66 0.32 0.15", "In 2 (5 O) 2.74 0.03 -0.02", "O 115 (Ga2Zn) 2.85 0.20 0.02", "O 138 (GaZn3) 2.89 0.17 -0.24", "Ga 16 (4 O) 3.05 0.01 0.02", "O 91 (InGaZn) 3.14 0.12 0.03", "O 150 (InZn3) 3.27 -0.35 -0.69", "O 126 (InGaZn2) 3.50 0.62 0.25", "Zn 46 (4 O) 3.52 0.13 -0.18", "O 144 (InZn3) 3.54 -0.51 -0.56", "O 102 (GaZn2) 3.57 -0.19 0.28", "O 88 (GaZn2) 3.72 -0.10 -0.02", "Ga 23 (4 O) 3.91 0.10 0.07"]}, "initial-state_shifts_in_r²SCAN_of_the_cell's_83_O_other_than_a_hydroxyl's": {"mean_change_from_the_perfect_film_of_the_10_within_4_Å_eV": -0.1, "greatest_eV": {"here": 0.74, "at_the_same_sites_in_the_perfect_film": 0.78}, "number_over_+0.8_eV": {"here": 0, "at_the_same_sites_in_the_perfect_film": 0}}, "rough_addition_to_the_shifts_beside_the_defect_if_it_were_alone,_with_no_background_or_free_carriers,_as_a_point_charge_in_the_film's_calculated_static_permittivity_eV": -0.22, "mean_seconds_for_one_hole_on_16_vCPUs,_with_the_last_two_starting_from_r²SCAN's_orbitals": {"the start in PBEsol": 186, "r²SCAN": 303, "LAK": 349, "HSE06": 2269}, "run_times": ["r²SCAN ground state, with core levels and field gradients, in VASP, 2 runs (156 to 157 atoms): 456 to 575 s each on 16 vCPUs (AMD EPYC).", "single points with a core hole in r²SCAN, then LAK, then HSE06, in VASP, 2 runs (157 atoms): 2,582 to 3,634 s each on 16 vCPUs (AMD EPYC, Intel Xeon).", "LAK ground state, with core levels and field gradients, in VASP (157 atoms): 843 s on 16 vCPUs (AMD EPYC).", "HSE06 ground state, with core levels and field gradients, in VASP (157 atoms): 3,083 s on 16 vCPUs (Intel Xeon)."]}